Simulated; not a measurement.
{"formula": "Ti2CS", "space_group": "P6_3/mmc", "property": "relaxed structure and ground state", "method": {"name": "AM05", "program": "VASP 6.6.1", "in_general": "The crystal is relaxed with density functional theory in VASP, a plane-wave PAW code, using AM05, a GGA functional, with spin. DFT starts from a learned potential's guess (PET-MAD or PET-OMat) where that lies near the starting structure, and from the starting structure too where the guess goes far. A few collinear magnetic orders are tried wherever a moment survives, and the relaxation keeps the starting symmetry unless such an order lowers it. All this is at 0 K, for perfectly ordered crystals, without zero-point energy, spin–orbit coupling, a Hubbard U or long-range dispersion forces. VASP gives the energies, forces and stresses, and our own optimiser moves the atoms and the cell, with the stress corrected for the finite cutoff."}, "structure": {"cell": {"a": 3.16, "c": 11.143}, "sites": [["Ti", "4f", "1/3", "2/3", 0.5997], ["C", "2a", 0, 0, 0], ["S", "2c", "1/3", "2/3", 0.25]], "relaxed_in": "AM05", "starting_structure": "a measured one from the Crystallography Open Database", "before_relaxation": {"space_group": "P6_3/mmc", "cell": {"a": 3.21, "c": 11.2}, "sites": [["Ti", "4f", "1/3", "2/3", 0.599], ["C", "2a", 0, 0, 0], ["S", "2c", "1/3", "2/3", 0.25]]}}, "values": {"volume_Å3_per_atom": 12.05, "density_g_per_cm3": 4.82, "band_gap_eV": 0.0, "magnetic_order": "none"}, "measured": ["Measured at an unlisted temperature: a = 3.210 Å and c = 11.200 Å (Wyckoff, Crystal Structures, volume 1, 1963; COD 9008971). The relaxed volume is 3.6% smaller. In the measured cell, the relaxed fractional coordinates put every atom within 0.01 Å of its measured place."], "notes_on_the_results": {"notes": ["Relaxed Ti₂CS: space group P6_3/mmc, 8 atoms in the primitive cell, 12.05 Å³ per atom, 4.82 g/cm³", "Neighbours: Ti has 3 C at 2.14 Å, 3 S at 2.48 Å and 10 Ti (3 at 2.87, 6 at 3.16 and 1 at 3.35 Å) [TiC₃S₃ octahedron, angles 79 to 95°]. C has 6 Ti at 2.14 Å. S has 6 Ti at 2.48 Å.", "Elemental C couldn't be calculated in AM05, so there is no formation energy.", "Elemental S couldn't be calculated in AM05, so there is no formation energy.", "Magnetism: no moments. No lower state came from starting with parallel spins.", "Band gap (AM05): none, so it is a metal. Its electrons could fill whole bands, but these overlap the next by at least 0.93 eV. The density of states at the Fermi level, averaged over about 0.1 eV, is 0.22 per eV per atom."]}, "run_times": {"this_calculation": ["VASP, AM05 single point, 4 runs (8 atoms): from 25 s (72 k-points, spin-polarised, light settings) to 57 s (676 k-points) on 16 vCPUs, summing to 2.7 min.", "The learned potential PET-OMat, finite-difference Hessian to precondition DFT's relaxation, 2 runs (8 atoms): 8 to 9 s each on 4 vCPUs.", "VASP, AM05 relaxation, 2 runs (8 atoms): 90 s (676 k-points, 3 steps) and 94 s (300 k-points, 4 steps) on 16 vCPUs (AMD EPYC).", "VASP, AM05 single point with band energies (8 atoms, 588 k-points, bands at 123 k-points): 62 s on 16 vCPUs (Intel Xeon).", "Together these used 1.8 vCPU-hours."]}}